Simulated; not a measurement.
{"formula": "Sr3TiV2O9", "space_group": "C2", "property": "band gap and magnetic moments under pressure", "method": {"name": "r²SCAN+U (U = 1.4 eV on Ti and 1 eV on V), from cells of slightly less and more volume with the shape and atoms relaxed, at 0 K", "program": "dft", "known_error": "In our tests of r²SCAN on nine mostly stiff crystals without moments, the gap's dE/d ln V was on average 1.0 eV from the measured one and its dE/dP 7 meV per GPa, though a soft crystal's error per GPa can be many times that, and those tests say nothing of a magnet's slopes."}, "notes": ["The remaining notes are on the crystal's structure and ground state.", "r²SCAN+U can choose the wrong magnetic order, or give one to a crystal that really has none.", "A U can give moments to a compound with one d electron that really has none, as it does the metal SrVO₃, and VO₂, whose ions really pair.", "With a U, an order of the d orbitals can distort a crystal far more than it really does."], "structure": {"cell": {"a": 9.55, "b": 5.457, "c": 6.714, "beta": 90.93}, "sites": [["Sr", "2a", 0, 0, 0], ["Sr", "4c", 0.1663, 0.5008, 0.3333], ["Ti", "2b", 0, 0.9963, 0.5], ["V", "4c", 0.1662, 0.5019, 0.8354], ["O", "2a", 0, 0.4944, 0], ["O", "4c", 0.0849, 0.7584, 0.6698], ["O", "4c", 0.088, 0.2653, 0.6681], ["O", "4c", 0.1639, 0.0075, 0.3325], ["O", "4c", 0.2491, 0.7303, 0.0007]], "relaxed_in": "r²SCAN+U (U = 1.4 eV on Ti and 1 eV on V)", "starting_structure": "a calculated one from the Alexandria database"}, "values": {"gap_slope_with_pressure_meV_per_GPa": -25.4, "gap_slope_with_log_volume_eV": 4.45, "least_direct_gap_slope_with_log_volume_eV": 3.97, "log_moment_slope_with_log_volume": 0.85, "hydrostatic_bulk_modulus_GPa": 175}, "ground_state": {"method": "r²SCAN+U", "program": "dft", "energy_above_hull_meV_per_atom": 1, "band_gap_eV": 0.53, "magnetic_order": "antiferromagnetic"}, "notes_on_the_results": {"notes": ["With 2% less and more volume (steps of 0.02 in ln V), and the shape and atoms relaxed, in the same magnetic order, the pressure changes by +3.70 and −3.30 GPa, which is a bulk modulus of 175 GPa. Each 1% of volume changes a by 0.34%, b by 0.33% and c by 0.33%, and the angles too.", "The r²SCAN+U gap changes by −86 meV when squeezed and by +92 meV when stretched, so dE/d ln V is 4.45 eV and dE/dP is −25.4 meV per GPa.", "The least direct gap changes by −76 meV when squeezed and by +82 meV when stretched, so its dE/d ln V is 3.97 eV and its dE/dP is −22.7 meV per GPa.", "The integral of the spin density's size, which is 0.15 μB per atom, changes by −1.67% when squeezed and by +1.73% when stretched, so d ln m/d ln V is 0.85.", "The remaining notes are on the crystal's structure and ground state.", "The crystal's relaxation began in space group P-3m1 with 15 atoms in the primitive cell, and didn't keep that symmetry."]}, "run_times": {"this_property": ["r²SCAN+U relaxation in a fixed cell, 7 runs (30 atoms, 120 k-points, spin-polarised): from 1.9 min (4 steps) to 4.5 min (5 steps) on 16 vCPUs, summing to 21 min.", "r²SCAN+U single point with band energies, 3 runs (30 atoms, 120 k-points, bands at 56 k-points, spin-polarised): 61 to 94 s each on 16 vCPUs (AMD EPYC), summing to 4.0 min.", "Together these used 6.6 vCPU-hours."]}}